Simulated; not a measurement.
{"material": "amorphous Ti₅₆Ca₃₂Fe₁₂", "nominal_atomic_percent": {"Ca": 32.0, "Fe": 12.0, "Ti": 56.0}, "how_its_cells_were_made": "The learned potential PET-OMat-S 1.0 cooled 6 melts of about 100 atoms (starting temperature 1600 to 1800 K) at 17 to 19 K/ps, with its pressure corrected to DFT's, to 45% of their starting temperature, and then to 300 K in a few ps. VASP, in r²SCAN at one k-point, with collinear spin from a ferromagnetic start, then relaxed each glass's atoms and volume at 0 K. So fast a quench leaves more disorder than a real glass has, and the composition may really crystallise or unmix.", "caution": "Some of these results are doubtful; see the notes after them.", "cell": "Number 1 of 4. One cell's values scatter about the glass's.", "atoms_in_the_cell": {"Ca": 32, "Fe": 12, "Ti": 56}, "structure": {"method": "A learned potential's quench, relaxed in r²SCAN by VASP.", "cubic_cell_side_angstrom": 13.427, "positions_angstrom": {"Ca": [[11.18, 1.22, 6.16], [2.05, 7.33, 7.01], [12.08, 4.15, 12.52], [2.04, 4.86, 0.31], [3.34, 0.39, 9.15], [11.04, 10.57, 11.66], [12.02, 7.84, 5.54], [2.32, 4.8, 3.94], [12.03, 5.28, 2.69], [9.87, 2.28, 3.26], [12.89, 7.61, 12.57], [11.99, 11.67, 4.38], [12.12, 0.14, 9.43], [11.77, 10.11, 8.16], [13.28, 1.67, 2.67], [1.67, 8.69, 3.63], [1.37, 0.97, 12.24], [3.29, 4.04, 7.76], [0.44, 3.28, 9.6], [1.87, 10.45, 10.49], [4.4, 11.87, 13.16], [3.11, 1.82, 1.7], [1.68, 1.33, 5.92], [12.68, 4.37, 6.2], [3.3, 12.15, 3.42], [0.42, 11.55, 0.86], [11.62, 9.01, 2.01], [1.7, 11.12, 6.84], [2.82, 8.64, 0.41], [11.12, 0.6, 13.28], [2.49, 6.49, 10.46], [12.15, 6.46, 9.23]], "Fe": [[5.13, 7.23, 9.57], [7.39, 2.99, 1.34], [9.03, 1.25, 8.28], [5.24, 2.58, 9.63], [10.05, 5.59, 7.33], [4.51, 11.4, 7.98], [6.44, 4.29, 7.53], [8.85, 9.2, 0.61], [9.8, 4.82, 5.08], [4.94, 3.88, 0.27], [6.16, 5.96, 3.86], [7.89, 1.4, 12.39]], "Ti": [[6.92, 8.56, 5.46], [8.25, 0.58, 1.23], [7.59, 12.29, 12.41], [6.31, 0.3, 3.13], [8.83, 9.74, 3.17], [5.03, 9.42, 3.0], [5.46, 3.83, 2.55], [7.96, 5.68, 8.64], [9.29, 4.92, 10.93], [4.79, 6.58, 1.9], [8.18, 4.94, 2.96], [9.6, 7.15, 12.52], [5.41, 6.73, 7.25], [9.47, 7.86, 9.96], [9.12, 7.9, 7.16], [8.76, 10.51, 9.14], [7.09, 2.79, 4.49], [6.03, 11.14, 10.04], [4.51, 9.8, 5.82], [8.06, 9.62, 11.65], [7.66, 5.73, 5.8], [6.75, 11.24, 4.53], [4.04, 3.1, 11.63], [7.16, 7.74, 2.72], [6.5, 8.43, 0.24], [9.31, 7.24, 4.34], [5.53, 4.93, 9.84], [9.62, 11.42, 0.98], [6.77, 10.81, 7.22], [6.85, 3.66, 12.1], [5.14, 4.48, 5.38], [7.61, 2.72, 9.49], [8.93, 13.19, 10.34], [8.85, 12.46, 3.53], [4.91, 6.07, 12.56], [9.39, 12.47, 7.53], [4.6, 1.83, 4.65], [7.02, 8.52, 8.9], [4.4, 7.3, 4.68], [5.96, 0.8, 11.03], [4.32, 9.16, 8.49], [9.8, 2.32, 11.09], [7.06, 11.27, 1.67], [4.91, 12.91, 6.27], [8.59, 3.19, 6.72], [5.87, 2.11, 7.14], [7.14, 6.89, 11.27], [6.82, 13.31, 8.49], [10.47, 3.46, 8.7], [9.5, 6.8, 1.62], [4.98, 8.76, 11.36], [9.22, 3.92, 0.3], [7.18, 5.72, 0.57], [7.56, 0.32, 5.8], [9.22, 10.33, 5.78], [5.84, 1.49, 0.35]]}}, "density": {"method": "The volume that VASP's r²SCAN gave after the learned potential's quench.", "known_error": "Against 31 measured amorphous metals it was 3% high on average, and its root-mean-square error in a change was 9%.", "g_per_cm3": 3.18}, "notes_on_the_results": {"caution": ["Some or all of this alloy's cells have partly unmixed, into domains about as wide as a cell. So the values can depend on the cell's size, and needn't be a uniform glass's."]}}